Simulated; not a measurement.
{"formula": "ScTaMn4", "space_group": "R3m", "property": "magnetic moments under pressure", "method": {"name": "r²SCAN, from cells of slightly less and more volume with the shape and atoms relaxed, at 0 K", "program": "dft", "known_error": "In our tests of r²SCAN on three strongly magnetic metals, the net moment's fall with pressure was within 12% of the measured one in two of them, but three times too small in YFe₂, and in 29 crystals whose d ln m/d ln V was 1 or more, another meta-GGA found no magnetic order in half, and typically differed by a factor of two in the rest."}, "notes": ["The values leave out spin–orbit coupling.", "The remaining notes are on the crystal's structure and ground state.", "The magnetic orders were compared without spin–orbit coupling, which is strong on Ta, and can change which is lowest.", "r²SCAN can give a metal moments that are too large, or that the real one lacks, and can choose the wrong order."], "structure": {"cell": {"a": 5.105, "c": 11.855}, "sites": [["Sc", "3a", 0, 0, 0], ["Ta", "3a", 0, 0, 0.2503], ["Mn", "3a", 0, 0, 0.6268], ["Mn", "9b", 0.1664, 0.8336, 0.4607]], "relaxed_in": "r²SCAN", "starting_structure": "a calculated one from the Alexandria database"}, "values": {"log_moment_slope_with_log_volume": null, "hydrostatic_bulk_modulus_GPa": null}, "ground_state": {"method": "r²SCAN", "program": "dft", "energy_above_hull_meV_per_atom": 83, "magnetic_order": "ferrimagnetic"}, "notes_on_the_results": {"notes": ["Under pressure the stress doesn't follow the strain smoothly, as happens near a transition, so the numbers that follow may be far off, and don't count as results. With 2% less and more volume (steps of 0.02 in ln V), and the shape and atoms relaxed, in the same magnetic order, the pressure changes by +1.61 and −0.44 GPa, which is a bulk modulus of 51.3 GPa. Each 1% of volume changes a by 0.36% and c by 0.28%. The integral of the spin density's size, which is 2.19 μB per atom, changes by −4.79% when squeezed and by +6.71% when stretched, so d ln m/d ln V is 2.87. The net moment changes by −0.059 and +0.169 μB per formula unit.", "The remaining notes are on the crystal's structure and ground state.", "The crystal's relaxation began in space group F-43m with 6 atoms in the primitive cell, and didn't keep that symmetry."]}, "run_times": {"this_property": ["r²SCAN relaxation in a fixed cell, 7 runs (6 atoms, 10×10×10 k-mesh, spin-polarised): from 16 s (2 steps) to 26 s (4 steps) on 16 vCPUs (AMD EPYC), summing to 2.5 min."]}}